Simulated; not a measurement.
{"material": "amorphous SiO₂/largely crystalline HfO₂ with an oxide layer of Ra, at 3.6×10¹⁴ cations/cm²", "family": "thinner and thicker dipole layers between amorphous silica and largely crystalline hafnia", "design": {"dopant": "Ra", "codopant": null, "share": 50, "cations": 4}, "added_cations_1e14_per_cm2": {"Ra": 3.63}, "method": "Learned potentials made this structure. NEP89 quenched the two films, and PET-MAD relaxed them, and then, with every mass set to 25 u, melted the middle of the stack at 5000 K, held it at 3200 K for 4.5 ps, cooled it to 1400 K in 9 ps and then to 100 K, and relaxed it. r²SCAN at 500 eV (PAW, Γ point, dipole correction) then relaxed it for up to 12 steps, towards 0.12 eV/Å. Atoms tagged 0 stayed where the potentials put them, and those tagged 2 moved as one body. The undoped stacks' and crystalline oxides' values were calculated beforehand in the DFT code, with the same PAW files. A threshold shift is the vacuum step of a blank, which is the same stack with a layer of HfO₂, less this stack's. The blank's layer has as many cations as this one. What HSE06 adds to the blank is taken from a blank with eight. No cell was tested for whether bonds still join the silica to the hafnia.", "check_against_measurements": "At this dose the method failed its check. With La, Al and Y, mean shifts from the blank were 0.165 V off, where predicting no shift gives 0.166, though the three came out in the measured order. From the stack with no layer, which wasn't the check's zero, they were 0.05 V off. The measured values were interpolated or scaled from other doses, and the other elements and quantities are unchecked at this one. No measured shift was compared for Ra.", "limits": "There is no silicon channel, gate metal or fixed charge, and the layer was put at the interface by hand. The potentials have no explicit long-range electrostatics. PET-MAD's energies favour large dipoles more than r²SCAN's do, so it probably exaggerates differences between layers. The slab's free faces can set its gap. The melt's height is fixed by an assumed volume for each oxide, which the added thickness mostly repeats.", "note": "This is one small glass. Its step scatters from glass to glass by 0.6 to 1.2 V, depending on the layer, so only the mean of many is a prediction. A state's shares are as the DFT code divides it among the atoms, and another division would give other shares.", "zero_of_the_shifts": "The blank only adds HfO₂ to HfO₂, which should shift nothing, yet its vacuum step lies 0.21 ± 0.05 V from that of the stack with no layer, for an unknown cause. So the zero of these shifts is unsure by about that much, and those from the blank were mostly more negative than the measured ones.", "threshold_shift_of_all_cells_V": {"mean": -0.875, "standard_error": 0.082, "cells": 128, "mean_from_the_stack_with_no_layer": -0.662}, "r2SCAN": {"vacuum_step_hafnia_less_silica_eV": -0.057, "slab_gap_eV": 3.747, "highest_filled_state_shares": {"O": 0.94, "Si": 0.0, "Hf": 0.04, "Ra": 0.02}, "lowest_empty_state_shares": {"O": 0.62, "Si": 0.09, "Hf": 0.05, "Ra": 0.24}, "threshold_shift_V": -0.902, "largest_force_left_eV_per_angstrom": 0.05, "dopants": {"Ra": {"effective_coordination_number": 5.05, "oxygen_bond_angstrom": 2.76, "share_of_its_oxygens_on_Si": 0.17, "share_of_its_oxygens_on_Hf": 0.94}}, "Si_O_Si_bridges": 46, "oxygens_on_one_Si": 5, "O_O_bonds": 0}, "structure_from_the_learned_potentials": {"cell_angstrom": [10.5, 10.5, 28.0], "elements": "O O O Si O O Si Si O O O O O O Si O O Si Si O O O Si O O Si Si Si Si O O O Si Si O O O O O O O O O Si O Si O O O O O O Si Si Si O Si O Si O Si O O Si O Si Si O O O O O O O Hf O O O Hf O O O Hf O O O O Hf Hf Hf O Hf Hf Hf O Hf Hf O Hf O Hf Hf O O O Hf Hf O O O O O Hf O O O Hf O O O Hf Hf O Hf O Hf Hf O O O O O O O O O Hf O O O O O O O O O O Ra Ra Ra Ra O", "tags": "00101011101100111000011000001111010101111000110011001100011111110000110021212221121112122211212111211121221221111212221222212111111222112222121211111111", "positions_angstrom": [[1.993, 1.491, 8.694], [4.124, 2.274, 7.297], [1.708, 9.272, 12.118], [9.264, 4.665, 5.772], [8.595, 8.884, 9.832], [5.684, 2.677, 5.265], [4.768, 10.074, 9.336], [3.88, 4.107, 10.932], [8.221, 0.836, 10.203], [8.797, 4.752, 7.327], [7.263, 8.571, 12.224], [0.98, 5.718, 9.524], [2.145, 7.383, 7.757], [10.11, 0.345, 8.449], [6.468, 5.453, 10.345], [9.663, 8.057, 12.031], [3.597, 3.56, 9.466], [0.971, 0.713, 7.686], [4.201, 2.12, 5.691], [4.209, 0.537, 5.329], [8.827, 8.846, 5.782], [4.632, 2.975, 11.845], [8.703, 10.295, 9.036], [0.707, 1.694, 6.403], [6.186, 9.282, 5.761], [2.077, 8.446, 6.524], [9.853, 7.606, 6.092], [4.667, 9.713, 6.15], [4.923, 1.424, 11.488], [4.308, 8.647, 12.58], [7.603, 4.876, 11.388], [6.613, 4.608, 8.972], [0.854, 7.152, 8.721], [8.882, 3.901, 11.057], [7.365, 2.613, 7.396], [4.959, 5.318, 10.912], [4.688, 10.034, 7.738], [3.474, 9.44, 10.113], [1.304, 6.686, 11.99], [0.761, 8.24, 9.923], [3.724, 0.569, 12.195], [10.065, 7.369, 7.718], [2.804, 2.816, 5.118], [7.881, 3.848, 8.314], [4.891, 1.119, 9.9], [8.041, 1.087, 11.792], [1.689, 9.894, 7.129], [1.978, 3.761, 7.395], [10.283, 4.526, 11.544], [6.854, 6.96, 10.088], [3.549, 8.567, 5.849], [7.71, 10.076, 7.785], [3.27, 9.522, 11.734], [1.125, 5.347, 11.109], [2.926, 2.761, 8.264], [8.186, 3.61, 5.099], [1.425, 3.113, 6.01], [6.045, 9.353, 9.992], [8.753, 8.258, 13.414], [8.818, 0.309, 12.913], [7.23, 8.435, 10.583], [8.521, 2.646, 12.001], [6.387, 1.0, 12.111], [0.681, 8.134, 11.545], [9.304, 6.249, 5.356], [7.235, 2.443, 5.774], [7.643, 9.903, 6.175], [7.726, 0.898, 5.483], [8.889, 3.456, 9.522], [2.431, 4.481, 11.52], [0.268, 4.088, 5.439], [0.856, 7.983, 5.54], [8.236, 4.847, 22.848], [9.048, 8.216, 19.214], [1.691, 3.094, 22.472], [8.758, 6.562, 16.883], [8.233, 1.348, 22.844], [0.22, 10.095, 21.087], [9.606, 8.344, 21.374], [4.577, 1.883, 19.273], [2.692, 9.218, 16.819], [0.218, 3.096, 21.085], [4.806, 8.542, 17.284], [0.327, 1.628, 15.116], [2.015, 1.323, 18.26], [2.943, 10.102, 20.889], [4.007, 8.456, 19.193], [1.692, 10.095, 22.474], [1.692, 6.594, 22.468], [6.943, 6.594, 22.476], [6.06, 2.892, 17.076], [2.959, 3.081, 18.689], [4.358, 8.347, 21.371], [2.419, 9.796, 18.703], [2.986, 8.347, 22.84], [8.657, 10.058, 18.535], [8.095, 6.36, 18.799], [7.003, 9.369, 17.144], [6.939, 3.094, 22.473], [7.676, 9.07, 14.544], [6.408, 2.765, 19.12], [7.24, 7.372, 15.834], [0.543, 1.346, 22.9], [6.212, 7.015, 17.74], [2.986, 4.844, 22.839], [9.606, 1.345, 21.373], [5.798, 9.401, 13.737], [5.795, 8.349, 22.901], [5.468, 3.094, 21.083], [10.068, 8.89, 14.291], [5.464, 0.548, 14.73], [8.011, 1.511, 15.605], [6.332, 0.854, 16.608], [2.945, 6.596, 20.885], [3.665, 6.577, 17.213], [5.471, 6.597, 21.086], [4.353, 1.344, 21.373], [0.545, 4.848, 22.898], [8.356, 6.783, 14.088], [8.194, 10.095, 20.89], [6.941, 10.095, 22.473], [9.604, 4.845, 21.373], [8.236, 8.345, 22.846], [5.172, 5.042, 17.268], [0.545, 8.342, 22.899], [2.563, 6.394, 18.887], [9.475, 0.285, 14.977], [6.197, 5.573, 15.609], [9.407, 4.999, 19.272], [9.779, 10.002, 16.872], [6.776, 4.7, 18.652], [8.193, 6.595, 20.89], [0.22, 6.594, 21.079], [5.794, 4.845, 22.898], [9.716, 1.095, 19.282], [1.612, 4.688, 18.597], [4.357, 4.845, 21.369], [5.792, 1.344, 22.899], [2.939, 3.091, 20.886], [2.985, 1.347, 22.849], [4.19, 4.844, 19.252], [8.19, 3.099, 20.889], [1.399, 8.067, 18.81], [5.472, 10.096, 21.08], [3.61, 3.636, 16.914], [7.26, 1.113, 18.506], [4.655, 0.05, 17.384], [0.675, 7.58, 16.121], [10.038, 3.01, 17.679], [7.581, 3.93, 14.333], [2.839, 1.204, 15.454], [5.323, 8.226, 15.268]]}, "structure_after_r2SCAN": {"cell_angstrom": [10.5, 10.5, 28.0], "elements": "O O O Si O O Si Si O O O O O O Si O O Si Si O O O Si O O Si Si Si Si O O O Si Si O O O O O O O O O Si O Si O O O O O O Si Si Si O Si O Si O Si O O Si O Si Si O O O O O O O Hf O O O Hf O O O Hf O O O O Hf Hf Hf O Hf Hf Hf O Hf Hf O Hf O Hf Hf O O O Hf Hf O O O O O Hf O O O Hf O O O Hf Hf O Hf O Hf Hf O O O O O O O O O Hf O O O O O O O O O O Ra Ra Ra Ra O", "tags": "00101011101100111000011000001111010101111000110011001100011111110000110021212221121112122211212111211121221221111212221222212111111222112222121211111111", "positions_angstrom": [[1.993, 1.491, 8.694], [4.124, 2.274, 7.297], [1.67, 9.323, 12.058], [9.264, 4.665, 5.772], [8.598, 8.913, 9.83], [5.684, 2.677, 5.265], [4.772, 10.091, 9.336], [3.881, 4.153, 10.899], [8.195, 0.881, 10.179], [8.797, 4.752, 7.327], [7.238, 8.491, 12.181], [0.967, 5.717, 9.506], [2.145, 7.383, 7.757], [10.11, 0.345, 8.449], [6.463, 5.478, 10.303], [9.649, 8.002, 11.978], [3.594, 3.596, 9.433], [0.971, 0.713, 7.686], [4.201, 2.12, 5.691], [4.209, 0.537, 5.329], [8.827, 8.846, 5.782], [4.645, 3.018, 11.776], [8.692, 10.322, 9.048], [0.707, 1.694, 6.403], [6.186, 9.282, 5.761], [2.077, 8.446, 6.524], [9.853, 7.606, 6.092], [4.667, 9.713, 6.15], [4.906, 1.458, 11.457], [4.26, 8.708, 12.537], [7.576, 4.904, 11.359], [6.601, 4.602, 8.941], [0.854, 7.152, 8.721], [8.85, 3.923, 11.071], [7.365, 2.613, 7.396], [4.936, 5.384, 10.839], [4.688, 10.034, 7.738], [3.458, 9.475, 10.076], [1.335, 6.708, 11.943], [0.761, 8.253, 9.896], [3.654, 0.646, 12.116], [10.065, 7.369, 7.718], [2.804, 2.816, 5.118], [7.881, 3.848, 8.314], [4.904, 1.142, 9.863], [8.005, 1.111, 11.783], [1.689, 9.894, 7.129], [1.978, 3.761, 7.395], [10.263, 4.549, 11.536], [6.883, 6.966, 9.971], [3.549, 8.567, 5.849], [7.71, 10.076, 7.785], [3.232, 9.588, 11.695], [1.113, 5.356, 11.098], [2.926, 2.761, 8.264], [8.186, 3.61, 5.099], [1.425, 3.113, 6.01], [6.04, 9.351, 9.975], [8.764, 8.183, 13.392], [8.777, 0.27, 12.853], [7.227, 8.422, 10.553], [8.491, 2.668, 12.017], [6.356, 1.023, 12.079], [0.67, 8.146, 11.524], [9.304, 6.249, 5.356], [7.235, 2.443, 5.774], [7.643, 9.903, 6.175], [7.726, 0.898, 5.483], [8.882, 3.474, 9.527], [2.422, 4.482, 11.494], [0.268, 4.088, 5.439], [0.856, 7.983, 5.54], [8.112, 4.741, 22.793], [8.957, 8.115, 19.172], [1.568, 2.988, 22.417], [8.72, 6.444, 16.826], [8.109, 1.242, 22.789], [0.096, 9.989, 21.032], [9.482, 8.238, 21.318], [4.502, 1.814, 19.211], [2.68, 9.121, 16.728], [0.094, 2.99, 21.03], [4.753, 8.444, 17.206], [0.239, 1.59, 15.037], [1.946, 1.263, 18.17], [2.819, 9.996, 20.834], [3.953, 8.339, 19.127], [1.568, 9.989, 22.419], [1.568, 6.488, 22.413], [6.819, 6.489, 22.421], [5.993, 2.822, 17.04], [2.894, 3.012, 18.614], [4.234, 8.241, 21.316], [2.399, 9.724, 18.593], [2.862, 8.241, 22.785], [8.569, 9.942, 18.469], [8.038, 6.251, 18.74], [6.937, 9.304, 17.09], [6.815, 2.988, 22.418], [7.665, 8.979, 14.498], [6.344, 2.698, 19.096], [7.215, 7.243, 15.772], [0.419, 1.24, 22.845], [6.181, 6.927, 17.657], [2.862, 4.738, 22.784], [9.482, 1.239, 21.318], [5.779, 9.322, 13.728], [5.671, 8.243, 22.846], [5.344, 2.988, 21.028], [10.075, 8.844, 14.219], [5.387, 0.443, 14.7], [7.93, 1.388, 15.562], [6.254, 0.798, 16.589], [2.821, 6.491, 20.83], [3.629, 6.483, 17.129], [5.347, 6.491, 21.031], [4.23, 1.238, 21.318], [0.421, 4.742, 22.843], [8.396, 6.7, 14.041], [8.07, 9.99, 20.834], [6.817, 9.989, 22.418], [9.48, 4.74, 21.318], [8.113, 8.239, 22.791], [5.125, 4.945, 17.183], [0.421, 8.236, 22.844], [2.523, 6.321, 18.814], [9.431, 0.206, 14.955], [6.181, 5.455, 15.534], [9.3, 4.864, 19.226], [9.72, 9.924, 16.833], [6.684, 4.625, 18.615], [8.069, 6.489, 20.835], [0.097, 6.489, 21.024], [5.67, 4.739, 22.842], [9.628, 0.946, 19.261], [1.559, 4.628, 18.497], [4.233, 4.739, 21.314], [5.668, 1.239, 22.844], [2.815, 2.985, 20.831], [2.861, 1.241, 22.794], [4.11, 4.763, 19.196], [8.066, 2.993, 20.834], [1.361, 8.003, 18.729], [5.348, 9.99, 21.025], [3.56, 3.563, 16.838], [7.219, 1.068, 18.448], [4.59, -0.041, 17.375], [0.671, 7.453, 16.084], [10.001, 2.803, 17.68], [7.848, 3.858, 14.502], [2.796, 1.19, 15.399], [5.296, 8.112, 15.201]]}, "run_times": ["melt and quench of 2 cells with the learned potential PET-MAD, 64 runs (152 atoms): 1,861 to 4,522 s each on 4 vCPUs (AMD EPYC, Intel Xeon).", "r²SCAN relaxation, 128 runs (152 atoms): 225 to 1,373 s each on 16 vCPUs (AMD EPYC, Intel Xeon).", "HSE06 single point, 4 runs (152 atoms): 377 to 443 s each on 16 vCPUs (AMD EPYC)."]}